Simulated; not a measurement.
{"formula": "BaYFeO4", "space_group": "Pnma", "property": "lattice thermal conductivity", "of": {"temperature_K": 300}, "method": {"name": "the phonons' Boltzmann equation with three-phonon, four-phonon and isotope scattering but none by spins, and wave-like tunnelling between branches, on forces from r²SCAN+U", "program": "The DFT code, phono3py 4.13 and FourPhonon 1.3, with our own scripts for the force constants", "known_error": "Our test against measurement left out runs that failed such a check."}, "notes": ["The forces are those of the ferrimagnetic state that was calculated, at 0 K. Heat that the spins carry is left out, and so is their scattering of phonons. That scattering would lower the lattice's part, above all where the spins are disordered. In our test at 300 K, MnF₂, MnO and MnTe, and NiO and Fe₂O₃ with a U, came out at 0.7 to 1.4 times their measured conductivities, but Cr₂O₃ at 3.4 times.", "An element's sites are numbered in the order in which the structure lists them.", "Wavevectors q are in the reciprocal axes of the conventional cell.", "The remaining notes are on the crystal's structure and ground state.", "In our tests on oxides, the gap in r²SCAN with a U missed measured ones by 0.5 eV on average, and was about as often too wide as too narrow.", "r²SCAN+U can choose the wrong magnetic order, or give one to a crystal that really has none."], "caution": "Some of these results are doubtful; see the notes after them.", "values": {"conductivity_W_per_m_K": null}, "structure": {"cell": {"a": 13.164, "b": 5.701, "c": 10.267}, "sites": [["Ba", "4c", 0.0856, 0.25, 0.1042], ["Ba", "4c", 0.2881, 0.25, 0.8264], ["Y", "4c", 0.0854, 0.25, 0.4856], ["Y", "4c", 0.3569, 0.25, 0.1903], ["Fe", "4c", 0.0309, 0.25, 0.7842], ["Fe", "4c", 0.3101, 0.25, 0.477], ["O", "4c", 0.2094, 0.25, 0.3177], ["O", "4c", 0.4126, 0.25, 0.6162], ["O", "8d", 0.0065, 0.0097, 0.6403], ["O", "8d", 0.1112, 0.0012, 0.8686], ["O", "8d", 0.2179, 0.0092, 0.5577]], "relaxed_in": "r²SCAN+U (U = 2.5 eV on Fe)", "starting_structure": "a measured one from the Crystallography Open Database"}, "ground_state": {"method": "r²SCAN+U", "program": "dft", "energy_above_hull_meV_per_atom": 0, "magnetic_order": "ferrimagnetic"}, "notes_on_the_results": {"notes": ["The conductivity isn't settled, since the mesh of phonons is too coarse for it.", "The solution itself came to 3.70 W/(m K), as a mean over directions. That and the figures below may be far off, and count as no values. The force constants were fitted to the forces in 36 randomly displaced supercells, with Born charges found by perturbation theory with PBEsol+U, on the crystal as relaxed in that, with a U of 3.5 eV on Fe.", "By direction, the solution came to 3.34 W/(m K) along a, 4.47 along b and 3.29 along c.", "The heat capacity is 2.49 MJ/(m³ K). In displacements as large as classical thermal motion's, the cubic forces are 15% of the harmonic ones. The strongest bonds set that figure, which says little of a loosely held atom. Over all the modes, most of which carry little heat, the phonons' widths are on average 2.4% of their frequencies. Four-phonon collisions make 4% of the scattering of those that carry the heat.", "Half of the heat is carried by phonons below 56 cm⁻¹, and nine tenths below 137, in a spectrum that reaches 704 and whose widest gap runs from 639 to 687. Half is carried by free paths of over 52 nm, in modes that hold 0.41% of the heat capacity. Half is carried by phonons that are faster than 3.0 km/s, and half by those that live longer than 17 ps. These medians follow whichever modes still carry the heat, so more scattering can raise them.", "By frequency, 38% of the heat is carried below 50 cm⁻¹, and from there, in steps of 25 cm⁻¹, the shares are 41, 7, 2, 2, 2, 1, 1 and 1%, with 4% above 250. By branch, counted from the lowest at each wavevector, the first 6 carry 25, 31, 11, 3, 9 and 2%, and the other 162 together 19%.", "These are the 8 modes with the largest shares of the heat on this mesh of 63 wavevectors, each with its number of equivalent wavevectors, its frequency, speed and lifetime, and their joint share: branch 3 at q = (0, 1/7, 0), ×2, 57 cm⁻¹, 6.4 km/s, 22 ps, 7.7%; branch 2 at q = (1/3, 1/7, 0), ×4, 45 cm⁻¹, 3.4 km/s, 28 ps, 5.5%; branch 2 at q = (1/3, 0, 1/3), ×4, 47 cm⁻¹, 3.0 km/s, 27 ps, 4.8%; branch 5 at q = (1/3, 1/7, 0), ×4, 69 cm⁻¹, 4.9 km/s, 11 ps, 4.3%; branch 1 at q = (1/3, 1/7, 1/3), ×8, 52 cm⁻¹, 2.7 km/s, 17 ps, 4.2%; branch 2 at q = (1/3, 1/7, 1/3), ×8, 57 cm⁻¹, 3.0 km/s, 13 ps, 3.9%; branch 2 at q = (0, 1/7, 1/3), ×4, 51 cm⁻¹, 3.2 km/s, 18 ps, 3.7%; branch 5 at q = (0, 0, 1/3), ×2, 66 cm⁻¹, 4.2 km/s, 16 ps, 3.6%. The modes nearest Γ also stand for the longer waves that the mesh misses, so their shares, and those of the lowest frequencies, depend on the mesh.", "It would be 3% higher without four-phonon scattering, 1% higher with one isotope of each element, and the same by relaxation times, which treat every collision as resisting the flow. Tunnelling between modes gives 17% of it, or 0.62 W/(m K), which is left out of the shares of the heat above. Our own correction for the longest sound waves, which phono3py's mesh samples poorly, gives 21% of the conductivity. In grains of 100 nm, whose walls scatter every phonon, it is 2.52 W/(m K), or 68% as much. That includes 0.62 W/(m K) of tunnelling, which was calculated again with the walls' scattering added to the modes' widths. Of the heat in those grains, tunnelling aside, half is carried below 58 cm⁻¹ and nine tenths below 191, and the lowest three branches carry 57%. With tunnelling, the conductivity within such a grain is 2.31 W/(m K) along a, 3.01 along b and 2.24 along c. Tunnelling isn't calculated again for the mean values without four-phonon scattering and with one isotope of each element, but is held at 0.62 W/(m K).", "By the fitted force constants, the lowest optical mode at Γ is 69 cm⁻¹, moving the atoms mostly along c, with 72% of its kinetic energy on Ba (40% on Ba2 and 32% on Ba1) and 13% on Y; and the lowest mode of the waves that double the cell, at q = (1/2, 0, 0), is 39 cm⁻¹, moving the atoms mostly along b, with 45% of its kinetic energy on Ba (24% on Ba1 and 21% on Ba2), 22% on Y (11% on Y2 and 10% on Y1), 17% on O and 16% on Fe. Under 40 cm⁻¹ the fit can be off by tens of cm⁻¹, and can hide a weak instability. A mode can be low because its atoms are heavy, so these shares needn't show which atom is held most loosely.", "A separate calculation of its harmonic spectrum, by frozen waves, found no imaginary mode at its own wavevectors."]}, "run_times": {"this_property": ["Drawing of randomly displaced supercells: 4 s on 4 vCPUs (AMD EPYC).", "r²SCAN+U single point, 40 runs (spin-polarised): from 18 s (168 atoms, 1 k-point) to 4.9 min (280 atoms, 2 k-points) on 16 vCPUs, summing to 67 min.", "PBEsol+U single point, 2 runs (56 atoms, spin-polarised): 20 s (16 k-points) and 37 s (60 k-points) on 16 vCPUs (Intel Xeon).", "PBEsol+U relaxation (56 atoms, 16 k-points, spin-polarised, 6 steps): 28 s on 16 vCPUs (AMD EPYC).", "PBEsol+U single point with band energies, 3 runs (56 atoms, 60 k-points, spin-polarised): from 58 s (bands at 17 k-points) to 2.1 min (bands at 37 k-points) on 16 vCPUs (Intel Xeon), summing to 4.1 min.", "PBEsol+U DFPT permittivity and Born charges with their ground state (56 atoms, 24 k-points, further k-points of its own for the field's response, spin-polarised): 3.9 min on 16 vCPUs (Intel Xeon).", "phono3py and FourPhonon, phonon Boltzmann transport with three-phonon scattering and randomly sampled four-phonon processes, after a fit of force constants to given forces (56 atoms, 63 three-phonon q-points): 12 min on 16 vCPUs (Intel Xeon).", "Together these used 24 vCPU-hours."]}}